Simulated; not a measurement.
{"material": "amorphous SiO₂/largely crystalline HfO₂ with an oxide layer of 75% Ti and 25% Dy", "family": "dipole layers between amorphous silica and largely crystalline hafnia", "design": {"dopant": "Dy", "codopant": "Ti", "share": 75}, "added_cations_1e14_per_cm2": {"Dy": 1.81, "Ti": 5.44}, "method": "Learned potentials made this structure. NEP89 quenched the two films, and PET-MAD relaxed them, and then, with every mass set to 25 u, melted the middle of the stack at 5000 K, held it at 3200 K for 4.5 ps, cooled it to 1400 K in 9 ps and then to 100 K, and relaxed it. r²SCAN in our DFT code at 500 eV (PAW, Γ point, dipole correction) then relaxed it for up to 12 steps, towards 0.12 eV/Å. Atoms tagged 0 stayed where the potentials put them, and those tagged 2 moved as one body. The undoped stacks' and crystalline oxides' values were calculated beforehand in our DFT code, with the same PAW files. A threshold shift is the vacuum step of a blank, which is the same stack with a layer of HfO₂, less this stack's. The learned potential is poor for open 4f shells, so it melted Y in place of Dy, and only the DFT relaxation tells the two apart. There Dy is trivalent, with its 4f electrons held in the core, so their levels are left out of the gap.", "check_against_measurements": "This method missed its check: for six elements, differences between mean shifts were 0.32 V off, where 0.25 was allowed and predicting no change gives 0.44. That supports a large change's direction, and not its size. The other quantities are unchecked. Measured with Dy alone, in other stacks: about −0.25 V from a 1 nm cap, of which an unknown share reached the interface (Van Elshocht et al., Journal of Vacuum Science and Technology B 27, 209, 2009). Measured with Ti alone, in other stacks: about +0.25 V for 1 nm of its oxide (Maeng et al., Applied Physics Letters 96, 082905, 2010).", "limits": "There is no silicon channel, gate metal or fixed charge, and the layer was put at the interface by hand. The potentials have no explicit long-range electrostatics. PET-MAD's energies favour large dipoles more than r²SCAN's do, so it probably exaggerates differences between layers. The slab's free faces can set its gap. The melt's height is fixed by an assumed volume for each oxide, which the added thickness mostly repeats.", "note": "This is one small glass. Its step scatters from glass to glass by 0.6 to 1.2 V, depending on the layer, so only the mean of many is a prediction. A state's shares are as our DFT code divides it among the atoms, and another division would give other shares.", "caution": "Some of these results are doubtful; see the notes after them.", "zero_of_the_shifts": "The blank only adds HfO₂ to HfO₂, which should shift nothing, yet its vacuum step lies 0.26 ± 0.05 V from that of the stack with no layer, for an unknown cause. So the zero of these shifts is unsure by about that much, and those from the blank were mostly more negative than the measured ones. This layer's mean shift is negative from the blank and positive from the stack with no layer, so the calculation doesn't show which way it moves a threshold.", "threshold_shift_of_all_cells_V": {"mean": -0.011, "standard_error": 0.064, "cells": 127, "mean_from_the_stack_with_no_layer": 0.257}, "r2SCAN": {"vacuum_step_hafnia_less_silica_eV": -0.501, "slab_gap_eV": 3.331, "highest_filled_state_shares": {"Si": 0.01, "O": 0.93, "Hf": 0.02, "Ti": 0.03, "Dy": 0.01}, "lowest_empty_state_shares": {"Si": 0.02, "O": 0.22, "Hf": 0.01, "Ti": 0.75, "Dy": 0.0}, "threshold_shift_V": -1.416, "largest_force_left_eV_per_angstrom": 0.094, "dopants": {"Dy": {"effective_coordination_number": 5.25, "oxygen_bond_angstrom": 2.242, "share_of_its_oxygens_on_Si": 0.22, "share_of_its_oxygens_on_Hf": 0.56}, "Ti": {"effective_coordination_number": 4.37, "oxygen_bond_angstrom": 1.869, "share_of_its_oxygens_on_Si": 0.27, "share_of_its_oxygens_on_Hf": 0.62}}, "Si_O_Si_bridges": 43, "oxygens_on_one_Si": 10, "O_O_bonds": 0}, "structure_from_the_learned_potentials": {"cell_angstrom": [10.5, 10.5, 29.0], "elements": "Si Si O O Si O Si O O O O O Si O O O Si O O O O Si O O Si O O O O O Si O O O O O O Si O O Si O O O Si O O O O O O Si O Si O O O Si O Si Si O Si Si Si Si Si O Si O Si O O O O Hf O Hf O O Hf O O Hf Hf Hf O Hf Hf O Hf O O O O O O O O Hf Hf O O O Hf Hf O Hf O O O O O Hf O O Hf Hf O O O Hf O O O O O Hf O O O Hf Hf O O O O Hf Hf Hf O O O O Ti Dy O O O O Ti O O O O O O O Ti O O Ti O O Ti Ti Dy", "tags": "11101100101010010100111100111001100011101110011100100000011110100000011022212222111112112111122221212221221222112112221111211121112221221121212111111111111111111111111", "positions_angstrom": [[7.887, 4.488, 12.824], [0.194, 3.399, 11.96], [9.692, 7.725, 9.975], [8.092, 8.083, 7.775], [0.113, 2.49, 9.087], [5.985, 7.696, 12.63], [3.524, 4.917, 7.8], [3.116, 3.634, 6.856], [1.787, 8.996, 9.765], [4.098, 6.416, 5.308], [2.254, 9.269, 14.877], [0.769, 2.7, 5.879], [0.596, 8.34, 10.645], [2.774, 8.664, 6.278], [2.64, 6.227, 7.441], [7.567, 1.385, 9.767], [5.498, 5.743, 5.941], [0.024, 3.547, 10.326], [1.29, 6.825, 5.353], [4.812, 10.078, 5.872], [4.366, 8.718, 10.537], [4.283, 4.48, 10.644], [7.676, 5.775, 13.821], [3.312, 0.573, 10.683], [6.309, 0.128, 6.067], [5.06, 5.32, 7.447], [6.677, 2.001, 17.955], [3.839, 5.646, 11.666], [3.324, 4.585, 9.346], [6.863, 2.955, 7.51], [2.055, 2.389, 6.835], [5.118, 1.919, 9.234], [5.078, 2.21, 15.413], [10.346, 6.828, 7.694], [1.585, 2.335, 8.394], [8.13, 5.674, 8.788], [0.014, 9.564, 11.59], [7.188, 0.497, 11.092], [5.762, 1.029, 11.636], [6.619, 6.899, 5.884], [10.086, 0.642, 11.383], [10.256, 1.044, 9.801], [6.355, 7.092, 10.072], [3.594, 10.123, 8.307], [2.75, 7.057, 6.047], [7.858, 5.352, 11.395], [5.823, 4.544, 10.084], [6.983, 9.381, 10.938], [6.418, 1.572, 5.307], [9.166, 7.465, 5.453], [8.549, 0.643, 11.95], [3.431, 10.082, 6.701], [10.021, 4.987, 5.942], [7.791, 7.989, 6.167], [2.642, 0.963, 6.337], [6.151, 4.342, 5.333], [6.517, 0.387, 7.652], [3.68, 2.442, 16.185], [0.036, 4.194, 16.434], [3.264, 9.688, 9.822], [4.541, 1.637, 10.734], [9.66, 3.036, 7.862], [7.018, 5.622, 10.031], [9.029, 7.041, 8.614], [10.364, 6.546, 6.083], [6.956, 3.012, 5.877], [6.589, 1.735, 8.537], [8.534, 3.008, 5.48], [9.867, 3.431, 6.288], [0.378, 1.78, 12.232], [5.799, 8.212, 11.121], [7.341, 9.453, 5.614], [5.941, 7.429, 23.687], [8.334, 9.178, 21.679], [3.134, 0.428, 23.634], [3.073, 5.807, 19.524], [5.612, 2.178, 21.876], [9.751, 0.425, 22.165], [5.941, 0.429, 23.687], [3.084, 9.179, 21.677], [3.435, 5.901, 15.895], [3.259, 3.991, 16.323], [9.432, 3.907, 20.037], [2.965, 2.091, 19.529], [8.416, 9.674, 15.997], [7.085, 9.178, 23.264], [4.192, 6.083, 17.854], [7.917, 2.287, 19.504], [4.499, 7.428, 22.16], [7.008, 7.366, 19.245], [2.999, 9.203, 19.58], [9.435, 3.955, 12.8], [4.944, 5.534, 14.546], [5.612, 5.678, 21.875], [3.083, 2.179, 21.678], [0.692, 0.425, 23.69], [3.083, 5.682, 21.678], [6.979, 0.306, 19.82], [8.382, 3.929, 23.639], [7.986, 5.566, 19.672], [1.837, 5.675, 23.265], [5.941, 3.929, 23.688], [0.362, 9.177, 21.877], [2.473, 1.667, 15.423], [7.086, 5.678, 23.265], [1.837, 2.176, 23.265], [9.429, 2.118, 18.113], [7.086, 2.177, 23.265], [0.691, 3.926, 23.693], [3.132, 3.928, 23.633], [6.859, 4.016, 19.684], [4.255, 7.462, 20.077], [8.333, 2.179, 21.68], [5.59, 7.603, 17.741], [1.299, 10.348, 17.312], [3.133, 7.429, 23.636], [9.749, 7.426, 22.165], [4.5, 3.929, 22.161], [4.314, 0.516, 19.997], [6.855, 9.399, 17.547], [3.766, 3.93, 19.956], [0.259, 6.927, 18.243], [0.361, 5.676, 21.878], [1.792, 7.652, 19.358], [2.294, 6.47, 14.166], [9.186, 5.506, 18.073], [0.361, 2.176, 21.88], [5.61, 0.45, 18.302], [1.286, 2.465, 18.55], [1.731, 6.874, 16.66], [0.693, 7.426, 23.69], [1.838, 9.175, 23.264], [9.749, 3.926, 22.166], [7.702, 0.842, 15.305], [8.382, 7.428, 23.639], [8.383, 0.427, 23.637], [4.305, 9.226, 18.062], [8.208, 9.211, 19.456], [4.501, 0.43, 22.162], [0.805, 7.85, 15.129], [5.612, 9.179, 21.874], [9.562, 0.37, 20.094], [8.333, 5.68, 21.68], [6.84, 6.589, 16.422], [0.196, 0.715, 18.606], [8.826, 5.56, 15.8], [10.253, 9.83, 15.075], [9.792, 7.594, 16.549], [10.067, 6.945, 13.897], [7.593, 8.439, 14.64], [10.472, 3.802, 18.109], [4.044, 3.036, 11.337], [6.959, 3.242, 13.177], [3.903, 1.739, 17.709], [1.464, 4.28, 12.395], [9.365, 9.829, 17.915], [1.737, 0.327, 19.772], [9.547, 7.506, 19.907], [5.978, 6.943, 14.733], [4.686, 7.7, 15.793], [1.236, 7.159, 11.516], [6.853, 2.466, 14.975], [7.674, 3.713, 15.806], [1.245, 5.195, 18.819], [1.444, 0.159, 15.555], [2.203, 5.925, 12.464], [8.409, 7.73, 12.841]]}, "structure_after_r2SCAN": {"cell_angstrom": [10.5, 10.5, 29.0], "elements": "Si Si O O Si O Si O O O O O Si O O O Si O O O O Si O O Si O O O O O Si O O O O O O Si O O Si O O O Si O O O O O O Si O Si O O O Si O Si Si O Si Si Si Si Si O Si O Si O O O O Hf O Hf O O Hf O O Hf Hf Hf O Hf Hf O Hf O O O O O O O O Hf Hf O O O Hf Hf O Hf O O O O O Hf O O Hf Hf O O O Hf O O O O O Hf O O O Hf Hf O O O O Hf Hf Hf O O O O Ti Dy O O O O Ti O O O O O O O Ti O O Ti O O Ti Ti Dy", "tags": "11101100101010010100111100111001100011101110011100100000011110100000011022212222111112112111122221212221221222112112221111211121112221221121212111111111111111111111111", "positions_angstrom": [[8.017, 4.747, 12.809], [0.268, 3.502, 11.948], [9.672, 7.802, 9.953], [8.092, 8.083, 7.775], [0.125, 2.52, 9.093], [6.136, 7.958, 12.497], [3.524, 4.917, 7.8], [3.116, 3.634, 6.856], [1.76, 9.103, 9.698], [4.098, 6.416, 5.308], [2.492, 9.787, 14.474], [0.769, 2.7, 5.879], [0.617, 8.383, 10.57], [2.774, 8.664, 6.278], [2.64, 6.227, 7.441], [7.61, 1.495, 9.753], [5.498, 5.743, 5.941], [0.093, 3.597, 10.31], [1.29, 6.825, 5.353], [4.812, 10.078, 5.872], [4.34, 8.733, 10.491], [4.323, 4.491, 10.63], [7.869, 6.157, 13.638], [3.324, 0.604, 10.701], [6.309, 0.128, 6.067], [5.06, 5.32, 7.447], [7.002, 2.537, 17.414], [3.927, 5.711, 11.606], [3.338, 4.58, 9.344], [6.863, 2.955, 7.51], [2.055, 2.389, 6.835], [5.126, 1.901, 9.244], [5.32, 2.687, 15.195], [10.346, 6.828, 7.694], [1.585, 2.335, 8.394], [8.13, 5.674, 8.788], [0.066, 9.59, 11.577], [7.21, 0.55, 11.027], [5.81, 1.065, 11.642], [6.619, 6.899, 5.884], [10.112, 0.684, 11.401], [10.265, 1.083, 9.821], [6.319, 7.112, 9.989], [3.594, 10.123, 8.307], [2.75, 7.057, 6.047], [7.91, 5.452, 11.316], [5.852, 4.54, 10.056], [6.969, 9.486, 10.636], [6.418, 1.572, 5.307], [9.166, 7.465, 5.453], [8.561, 0.564, 11.917], [3.431, 10.082, 6.701], [10.021, 4.987, 5.942], [7.791, 7.989, 6.167], [2.642, 0.963, 6.337], [6.151, 4.342, 5.333], [6.517, 0.387, 7.652], [3.883, 2.966, 15.846], [0.37, 4.89, 16.114], [3.255, 9.737, 9.82], [4.566, 1.655, 10.762], [9.66, 3.036, 7.862], [7.01, 5.652, 10.008], [9.029, 7.041, 8.614], [10.364, 6.546, 6.083], [6.956, 3.012, 5.877], [6.589, 1.735, 8.537], [8.534, 3.008, 5.48], [9.867, 3.431, 6.288], [0.354, 1.862, 12.251], [5.833, 8.312, 10.974], [7.341, 9.453, 5.614], [6.174, 8.097, 23.319], [8.566, 9.846, 21.312], [3.366, 1.096, 23.266], [3.3, 6.451, 19.197], [5.844, 2.846, 21.508], [9.983, 1.092, 21.797], [6.173, 1.097, 23.319], [3.316, 9.847, 21.31], [3.648, 6.409, 15.642], [3.436, 4.501, 16.032], [9.673, 4.54, 19.67], [3.22, 2.745, 19.182], [8.727, 10.101, 15.702], [7.317, 9.846, 22.896], [4.434, 6.636, 17.552], [8.196, 2.889, 19.091], [4.732, 8.096, 21.792], [7.249, 7.986, 18.972], [3.265, 9.864, 19.225], [9.565, 4.192, 12.752], [5.169, 5.981, 14.397], [5.844, 6.346, 21.507], [3.316, 2.847, 21.31], [0.924, 1.093, 23.322], [3.316, 6.349, 21.31], [7.203, 0.986, 19.429], [8.614, 4.597, 23.271], [8.216, 6.171, 19.309], [2.069, 6.343, 22.897], [6.173, 4.597, 23.321], [0.594, 9.845, 21.509], [2.725, 2.214, 14.988], [7.318, 6.345, 22.897], [2.069, 2.844, 22.897], [9.709, 2.769, 17.713], [7.318, 2.845, 22.898], [0.924, 4.594, 23.325], [3.364, 4.596, 23.265], [7.118, 4.601, 19.227], [4.525, 8.124, 19.684], [8.565, 2.847, 21.313], [5.8, 8.197, 17.488], [1.483, 11.044, 16.849], [3.365, 8.097, 23.268], [9.981, 8.094, 21.797], [4.732, 4.597, 21.793], [4.564, 1.156, 19.636], [7.118, 9.955, 17.251], [4.02, 4.582, 19.602], [0.504, 7.604, 17.928], [0.593, 6.344, 21.51], [2.05, 8.329, 19.002], [2.466, 6.847, 13.91], [9.472, 6.164, 17.758], [0.593, 2.844, 21.512], [5.854, 1.051, 17.909], [1.54, 3.13, 18.244], [1.971, 7.524, 16.352], [0.925, 8.094, 23.322], [2.07, 9.843, 22.896], [9.981, 4.594, 21.798], [8.076, 1.318, 15.091], [8.614, 8.096, 23.272], [8.615, 1.095, 23.27], [4.552, 9.866, 17.686], [8.432, 9.837, 19.123], [4.733, 1.098, 21.794], [1.047, 8.367, 14.769], [5.844, 9.847, 21.506], [9.771, 1.094, 19.712], [8.565, 6.348, 21.312], [7.078, 7.145, 16.231], [0.453, 1.368, 18.224], [9.095, 6.172, 15.515], [10.498, 10.303, 14.65], [10.032, 8.228, 16.213], [10.253, 7.35, 13.661], [7.84, 8.866, 14.364], [10.748, 4.468, 17.777], [4.079, 3.064, 11.346], [7.091, 3.535, 13.228], [4.105, 2.297, 17.379], [1.585, 4.326, 12.376], [9.644, 10.391, 17.612], [1.977, 0.956, 19.363], [9.796, 8.18, 19.569], [6.199, 7.414, 14.543], [4.908, 8.233, 15.519], [1.3, 7.138, 11.292], [7.166, 2.924, 15.104], [8.084, 4.282, 15.646], [1.491, 5.868, 18.509], [1.672, 0.714, 15.082], [2.28, 6.009, 12.35], [8.557, 8.055, 12.577]]}, "notes_on_the_results": {"known_limit": "Where our DFT code holds a lanthanide's 4f shell in the core, it uses pslibrary's PAW files with an added f projector. That projector was set by agreement with VASP, so a repeat in VASP isn't wholly independent. "}, "run_times": ["melt and quench of 2 cells with the learned potential PET-MAD, 64 runs (167 atoms): 2,048 to 5,146 s each on 4 vCPUs (AMD EPYC, Intel Xeon).", "r²SCAN relaxation in our DFT code, 127 runs (167 atoms): 100 to 1,174 s each on 16 vCPUs (AMD EPYC, Intel Xeon).", "HSE06 single point in our DFT code, 4 runs (167 atoms): 507 to 1,115 s each on 16 vCPUs (AMD EPYC, Intel Xeon)."]}